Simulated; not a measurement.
{"material": "amorphous Al₀.₅Zr₀.₅O₁.₅N₀.₁₇ on 4H-SiC", "family": "amorphous insulators on GaN and silicon carbide", "design": {"channel": "4H-SiC", "host": "Zr", "guest": "Al", "share": 0.5, "nitrogen": 0.1}, "what": "one cell of amorphous Al₀.₅Zr₀.₅O₁.₅N₀.₁₇", "formula": "Al21Zr21N7O63", "method": "Quenched from the melt with the learned potential PET-MAD, which also gave the vibrations, and relaxed with its cell in r²SCAN (our DFT code). The gap with vibrations is from one snapshot, so its difference from the gap at rest is noisy. A gap is at Γ. It passes over one filled level for every 20 anions, and up to as many empty ones that are spread over fewer than ten atoms. The optical permittivity is from r²SCAN in VASP.", "check_against_measurements": {"summary": "Barriers for holes were compared with 18 photoemission values from three groups, mostly of simple oxides on GaN. A change of insulator within one group's values was 0.63 eV off, against 1.03 eV for predicting no change, but among the metal oxides alone it was hardly better than predicting no change. Barriers for electrons failed the same check (1.6 eV off, no better than no change), and oxynitrides, the interface's own dipole and the other properties are unchecked.", "properties": {"barrier for holes": {"bar": "missed, with an error in a change of 0.63 eV, where 0.5 was allowed and predicting no change gives 1.03", "least_change_taken_as_resolved": "0.65 eV"}}, "failed": {"barrier for electrons": "an error in a change of 1.63 eV, against a bar of 0.50 and 1.60 for predicting no change"}}, "known_limit": "Against 12 measured cases on GaN and SiC, ten of this method's conduction edges were within about 0.8 eV, as often high as low. MgO's was about 3 eV too low, and that of an oxide of Al and Ti 1.5 eV too high. So a change in the barrier for electrons between insulators was no better than predicting none.", "caveats": ["By our own rule, a cell is partly crystallised if its cations' strongest Bragg peak is over half a perfect crystal's. Glassy ones have 0.15 to 0.4 of it, and some lie between.", "The hybrid's gaps of these glasses can miss those of real films by about 2 eV either way. Silica's is 9.9 eV against a measured 8.9 (Afanas'ev and Stesmans, 2000), and MgO's barriers on GaN are 2.3 eV for holes and 0.1 for electrons, against a measured 1.2 and 2.8 (Supardan and colleagues, 2019)."], "quench_ps": 13.8, "partly_crystallised": false, "density_g_cm3": 4.375, "optical_permittivity_zz": 4.024, "gap_ev": {"r2scan": 3.802, "hse06": 4.733, "dielectric_dependent_pbe0": 5.48, "dielectric_dependent_pbe0_with_vibrations": 5.447}, "cations": {"Al": {"anions_around": 4.429, "median_bond_angstrom": 1.811}, "Zr": {"anions_around": 6.333, "median_bond_angstrom": 2.132}}, "largest_force_left_ev_angstrom": 0.058, "structure_from_learned_potential": {"lattice_angstrom": [[11.085, 0.0, 0.0], [0.0, 11.085, 0.0], [0.0, 0.0, 11.085]], "sites_fractional": [["Al", 0.4533, 0.2545, 0.409], ["O", 0.8697, 0.6609, 0.6809], ["Zr", 0.0786, 0.0798, 0.0282], ["O", 0.9961, 0.2366, 0.1548], ["Zr", 0.9122, 0.4372, 0.4597], ["Al", 0.7119, 0.1157, 0.428], ["Al", 0.7099, 0.527, 0.9375], ["O", 0.6636, 0.7575, 0.4851], ["O", 0.3122, 0.3206, 0.4473], ["N", 0.1533, 0.9686, 0.8971], ["O", 0.777, 0.3631, 0.5823], ["Zr", 0.9862, 0.1242, 0.431], ["Zr", 0.7984, 0.78, 0.8117], ["O", 0.3631, 0.4075, 0.8518], ["O", 0.3588, 0.0758, 0.848], ["O", 0.271, 0.8232, 0.1147], ["O", 0.0433, 0.9292, 0.1379], ["Zr", 0.0028, 0.3218, 0.8846], ["O", 0.3236, 0.5498, 0.1559], ["Al", 0.5139, 0.0491, 0.7943], ["O", 0.7224, 0.2839, 0.1617], ["O", 0.1754, 0.5541, 0.376], ["Al", 0.1777, 0.9157, 0.2376], ["Al", 0.5941, 0.2784, 0.0599], ["O", 0.9698, 0.8687, 0.7303], ["O", 0.4132, 0.1425, 0.3075], ["O", 0.4911, 0.6286, 0.7381], ["O", 0.8697, 0.8832, 0.4048], ["O", 0.3086, 0.7381, 0.6261], ["O", 0.8783, 0.0749, 0.0609], ["Zr", 0.8864, 0.8676, 0.0685], ["Zr", 0.3211, 0.5956, 0.7717], ["O", 0.0919, 0.4379, 0.002], ["O", 0.6828, 0.4692, 0.7917], ["O", 0.4681, 0.9827, 0.1315], ["Al", 0.5858, 0.5273, 0.6731], ["Al", 0.073, 0.3396, 0.2498], ["O", 0.9215, 0.6288, 0.4365], ["Zr", 0.1486, 0.8356, 0.7523], ["O", 0.7583, 0.3998, 0.3641], ["N", 0.5231, 0.9458, 0.6649], ["O", 0.1342, 0.7732, 0.3068], ["Zr", 0.1908, 0.1234, 0.7687], ["Al", 0.9971, 0.572, 0.7163], ["O", 0.7989, 0.9376, 0.9069], ["O", 0.1236, 0.6557, 0.7635], ["Al", 0.5678, 0.6492, 0.4047], ["Al", 0.3893, 0.8624, 0.6879], ["Zr", 0.7442, 0.4722, 0.1957], ["Zr", 0.2569, 0.719, 0.4486], ["O", 0.2412, 0.0605, 0.1325], ["Al", 0.2427, 0.6706, 0.0855], ["N", 0.2341, 0.3312, 0.2012], ["O", 0.2741, 0.5953, 0.9498], ["Zr", 0.7221, 0.8172, 0.308], ["Zr", 0.9013, 0.038, 0.6922], ["Al", 0.846, 0.1851, 0.1734], ["O", 0.9509, 0.4983, 0.8446], ["Al", 0.6353, 0.8997, 0.5572], ["O", 0.508, 0.3957, 0.351], ["O", 0.1149, 0.0179, 0.3585], ["O", 0.6204, 0.4407, 0.0408], ["O", 0.7462, 0.1144, 0.7646], ["O", 0.6179, 0.5413, 0.5181], ["N", 0.0412, 0.3022, 0.4181], ["O", 0.7764, 0.8906, 0.6415], ["O", 0.8718, 0.7428, 0.2035], ["O", 0.5333, 0.3764, 0.6436], ["N", 0.6277, 0.9791, 0.4062], ["O", 0.5354, 0.786, 0.297], ["O", 0.9596, 0.4645, 0.2592], ["O", 0.304, 0.2333, 0.6684], ["O", 0.1667, 0.2251, 0.943], ["O", 0.6014, 0.2254, 0.4692], ["Zr", 0.1786, 0.3523, 0.5747], ["O", 0.2578, 0.9631, 0.6564], ["O", 0.4072, 0.6207, 0.4057], ["Zr", 0.915, 0.7843, 0.5423], ["Zr", 0.4622, 0.9495, 0.3167], ["O", 0.4339, 0.2677, 0.0785], ["O", 0.8291, 0.1308, 0.318], ["O", 0.5397, 0.2095, 0.7907], ["Zr", 0.3423, 0.941, 0.9796], ["O", 0.9308, 0.7348, 0.9427], ["O", 0.815, 0.2863, 0.8931], ["O", 0.0836, 0.6441, 0.1006], ["O", 0.5302, 0.9433, 0.917], ["O", 0.8285, 0.1152, 0.5403], ["O", 0.97, 0.1215, 0.8546], ["O", 0.1013, 0.8175, 0.5449], ["Al", 0.6045, 0.9845, 0.0494], ["Al", 0.4228, 0.3092, 0.7413], ["O", 0.0272, 0.4751, 0.5979], ["O", 0.3295, 0.812, 0.8362], ["Zr", 0.2771, 0.4123, 0.0215], ["N", 0.3068, 0.8965, 0.4036], ["Al", 0.3292, 0.1926, 0.1796], ["O", 0.0871, 0.2915, 0.7308], ["Al", 0.6376, 0.3883, 0.4709], ["Al", 0.1799, 0.9647, 0.5055], ["Zr", 0.33, 0.4666, 0.3199], ["Al", 0.7987, 0.1138, 0.9204], ["N", 0.0663, 0.0757, 0.5971], ["O", 0.8387, 0.5264, 0.0448], ["O", 0.7134, 0.9073, 0.1393], ["O", 0.6525, 0.1327, 0.0053], ["Al", 0.9855, 0.5767, 0.9876], ["O", 0.6749, 0.6144, 0.2823], ["O", 0.2724, 0.4871, 0.6353], ["Zr", 0.7017, 0.2925, 0.7326], ["Zr", 0.0148, 0.647, 0.2735], ["O", 0.692, 0.68, 0.9052]]}, "structure_after_r2scan": {"lattice_angstrom": [[10.832, 0.142, 0.08], [0.142, 11.3, -0.129], [0.08, -0.129, 11.131]], "sites_fractional": [["Al", 0.453, 0.2526, 0.4012], ["O", 0.8655, 0.6642, 0.6855], ["Zr", 0.0832, 0.0828, 0.0301], ["O", 0.999, 0.2336, 0.1648], ["Zr", 0.9085, 0.4413, 0.4627], ["Al", 0.7076, 0.1089, 0.4263], ["Al", 0.7151, 0.5248, 0.9366], ["O", 0.6624, 0.7572, 0.485], ["O", 0.3121, 0.3218, 0.4478], ["N", 0.1488, 0.9669, 0.8998], ["O", 0.7781, 0.3594, 0.5804], ["Zr", 0.9843, 0.1294, 0.4333], ["Zr", 0.7899, 0.7832, 0.8174], ["O", 0.3669, 0.4119, 0.8544], ["O", 0.3549, 0.0733, 0.8466], ["O", 0.2743, 0.8278, 0.1194], ["O", 0.0484, 0.9349, 0.1435], ["Zr", 0.0002, 0.3235, 0.8828], ["O", 0.3232, 0.5541, 0.1624], ["Al", 0.5128, 0.0532, 0.7888], ["O", 0.7243, 0.2833, 0.1604], ["O", 0.1768, 0.5564, 0.3856], ["Al", 0.1744, 0.9039, 0.2478], ["Al", 0.5995, 0.281, 0.0554], ["O", 0.9644, 0.871, 0.735], ["O", 0.4157, 0.1434, 0.2975], ["O", 0.4951, 0.6292, 0.7361], ["O", 0.8673, 0.8769, 0.4085], ["O", 0.3096, 0.7354, 0.6262], ["O", 0.8821, 0.0788, 0.0591], ["Zr", 0.8942, 0.8702, 0.0711], ["Zr", 0.3233, 0.5966, 0.7755], ["O", 0.097, 0.4414, 0.9951], ["O", 0.6846, 0.4644, 0.7915], ["O", 0.478, 0.976, 0.1234], ["Al", 0.5925, 0.5253, 0.6721], ["Al", 0.0745, 0.3377, 0.255], ["O", 0.9163, 0.6284, 0.4361], ["Zr", 0.1454, 0.8347, 0.7603], ["O", 0.7608, 0.3953, 0.3617], ["N", 0.5162, 0.9479, 0.6608], ["O", 0.1358, 0.7632, 0.3058], ["Zr", 0.1856, 0.1208, 0.7659], ["Al", 0.9947, 0.5745, 0.7209], ["O", 0.7837, 0.9378, 0.9215], ["O", 0.1232, 0.6555, 0.7685], ["Al", 0.574, 0.6468, 0.4074], ["Al", 0.3892, 0.8583, 0.6907], ["Zr", 0.7462, 0.468, 0.1951], ["Zr", 0.2584, 0.719, 0.45], ["O", 0.2525, 0.074, 0.115], ["Al", 0.2473, 0.6768, 0.0913], ["N", 0.2372, 0.3376, 0.2019], ["O", 0.2847, 0.6015, 0.9556], ["Zr", 0.7227, 0.8153, 0.3054], ["Zr", 0.8966, 0.0354, 0.6896], ["Al", 0.8473, 0.1827, 0.1773], ["O", 0.946, 0.5004, 0.8459], ["Al", 0.6312, 0.8994, 0.5542], ["O", 0.5095, 0.3921, 0.3493], ["O", 0.1091, 0.0141, 0.3612], ["O", 0.6251, 0.4405, 0.0404], ["O", 0.7397, 0.1123, 0.7679], ["O", 0.6252, 0.5386, 0.517], ["N", 0.0409, 0.3038, 0.422], ["O", 0.7704, 0.8896, 0.6434], ["O", 0.8771, 0.747, 0.2015], ["O", 0.535, 0.3791, 0.6402], ["N", 0.6228, 0.9757, 0.4043], ["O", 0.5351, 0.7848, 0.294], ["O", 0.9633, 0.4642, 0.2602], ["O", 0.2986, 0.2323, 0.6707], ["O", 0.1577, 0.2223, 0.9354], ["O", 0.5994, 0.224, 0.4664], ["Zr", 0.1763, 0.3531, 0.5775], ["O", 0.2506, 0.9563, 0.6603], ["O", 0.4122, 0.6195, 0.4051], ["Zr", 0.9088, 0.7812, 0.5446], ["Zr", 0.4611, 0.9476, 0.3066], ["O", 0.4367, 0.2771, 0.0737], ["O", 0.8276, 0.126, 0.3183], ["O", 0.5326, 0.2124, 0.7815], ["Zr", 0.3476, 0.9442, 0.979], ["O", 0.9304, 0.7369, 0.9422], ["O", 0.8095, 0.2867, 0.8942], ["O", 0.0851, 0.6466, 0.0998], ["O", 0.5337, 0.9476, 0.908], ["O", 0.8215, 0.1108, 0.5404], ["O", 0.9658, 0.12, 0.8471], ["O", 0.0975, 0.816, 0.5445], ["Al", 0.6191, 0.9816, 0.0371], ["Al", 0.4164, 0.317, 0.734], ["O", 0.0275, 0.4805, 0.5995], ["O", 0.3308, 0.8107, 0.8374], ["Zr", 0.2841, 0.4226, 0.024], ["N", 0.3024, 0.894, 0.3981], ["Al", 0.3344, 0.1994, 0.1713], ["O", 0.075, 0.2912, 0.7257], ["Al", 0.6373, 0.3841, 0.4701], ["Al", 0.1731, 0.9608, 0.5091], ["Zr", 0.3309, 0.4669, 0.3217], ["Al", 0.8003, 0.1175, 0.9202], ["N", 0.0634, 0.0758, 0.5963], ["O", 0.8422, 0.5294, 0.0487], ["O", 0.7189, 0.9121, 0.1455], ["O", 0.6515, 0.1341, 0.0034], ["Al", 0.9884, 0.5795, 0.9866], ["O", 0.6818, 0.6118, 0.2834], ["O", 0.2795, 0.4765, 0.6475], ["Zr", 0.6989, 0.2893, 0.7301], ["Zr", 0.0128, 0.6423, 0.274], ["O", 0.692, 0.6751, 0.9054]]}, "run_times": ["r²SCAN and HSE06 on the channel's crystal in our DFT code (8 atoms): 8 s on 16 vCPUs (Intel Xeon).", "melt, quench and vibrations of the glass with PET-MAD, 6 runs (112 atoms): 887 to 1,583 s each on 4 vCPUs (AMD EPYC, Intel Xeon).", "r²SCAN relaxation of the glass in our DFT code, 6 runs (112 atoms): 114 to 957 s each on 16 vCPUs (AMD EPYC).", "levels of the glass in our DFT code, once with HSE06 and twice with dielectric-dependent PBE0, 6 runs (112 atoms): 192 to 459 s each on 16 vCPUs (AMD EPYC, Intel Xeon).", "melt and quench of the insulator on the channel with PET-MAD, 10 runs (286 atoms): 1,195 to 3,772 s each on 16 vCPUs (AMD EPYC).", "r²SCAN relaxation of the stack in our DFT code, 10 runs (382 atoms): 178 to 679 s each on 16 vCPUs (AMD EPYC, Intel Xeon)."]}